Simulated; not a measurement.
{"material": "amorphous SiO₂/largely crystalline HfO₂ with an oxide layer of 75% Zr and 25% Y", "family": "dipole layers between amorphous silica and largely crystalline hafnia", "design": {"dopant": "Y", "codopant": "Zr", "share": 75}, "added_cations_1e14_per_cm2": {"Y": 1.81, "Zr": 5.44}, "method": "Learned potentials made this structure. NEP89 quenched the two films, and PET-MAD relaxed them, and then, with every mass set to 25 u, melted the middle of the stack at 5000 K, held it at 3200 K for 4.5 ps, cooled it to 1400 K in 9 ps and then to 100 K, and relaxed it. r²SCAN at 500 eV (PAW, Γ point, dipole correction) then relaxed it for up to 12 steps, towards 0.12 eV/Å. Atoms tagged 0 stayed where the potentials put them, and those tagged 2 moved as one body. The undoped stacks' and crystalline oxides' values were calculated beforehand in the DFT code, with the same PAW files. A threshold shift is the vacuum step of a blank, which is the same stack with a layer of HfO₂, less this stack's.", "check_against_measurements": "This method missed its check: for six elements, differences between mean shifts were 0.32 V off, where 0.25 was allowed and predicting no change gives 0.44. That supports a large change's direction, and not its size. The other quantities are unchecked. Measured with Y alone, in other stacks: −0.14 V for 0.1 nm of its oxide, and −0.22 V for 0.7 nm (Zheng et al., IEEE Transactions on Electron Devices, 2022). No measured shift was compared for Zr.", "limits": "There is no silicon channel, gate metal or fixed charge, and the layer was put at the interface by hand. The potentials have no explicit long-range electrostatics. PET-MAD's energies favour large dipoles more than r²SCAN's do, so it probably exaggerates differences between layers. The slab's free faces can set its gap. The melt's height is fixed by an assumed volume for each oxide, which the added thickness mostly repeats.", "note": "This is one small glass. Its step scatters from glass to glass by 0.6 to 1.2 V, depending on the layer, so only the mean of many is a prediction. A state's shares are as the DFT code divides it among the atoms, and another division would give other shares.", "zero_of_the_shifts": "The blank only adds HfO₂ to HfO₂, which should shift nothing, yet its vacuum step lies 0.26 ± 0.05 V from that of the stack with no layer, for an unknown cause. So the zero of these shifts is unsure by about that much, and those from the blank were mostly more negative than the measured ones. This layer's mean shift is negative from the blank and positive from the stack with no layer, so the calculation doesn't show which way it moves a threshold.", "threshold_shift_of_all_cells_V": {"mean": -0.12, "standard_error": 0.061, "cells": 127, "mean_from_the_stack_with_no_layer": 0.141}, "r2SCAN": {"vacuum_step_hafnia_less_silica_eV": -2.084, "slab_gap_eV": 4.016, "highest_filled_state_shares": {"O": 0.94, "Si": 0.03, "Hf": 0.0, "Zr": 0.03, "Y": 0.01}, "lowest_empty_state_shares": {"O": 0.36, "Si": 0.01, "Hf": 0.21, "Zr": 0.42, "Y": 0.01}, "threshold_shift_V": 1.133, "largest_force_left_eV_per_angstrom": 0.107, "dopants": {"Y": {"effective_coordination_number": 5.17, "oxygen_bond_angstrom": 2.27, "share_of_its_oxygens_on_Si": 0.4, "share_of_its_oxygens_on_Hf": 0.3}, "Zr": {"effective_coordination_number": 4.98, "oxygen_bond_angstrom": 2.069, "share_of_its_oxygens_on_Si": 0.38, "share_of_its_oxygens_on_Hf": 0.46}}, "Si_O_Si_bridges": 42, "oxygens_on_one_Si": 12, "O_O_bonds": 0}, "structure_from_the_learned_potentials": {"cell_angstrom": [10.5, 10.5, 29.0], "elements": "O O O O Si O O Si O O O Si O O Si O O Si O O O O O O O O O O Si O Si O Si O O Si O Si O O O O Si O Si O O Si O O Si Si Si O O Si O O O O O Si Si O Si Si O Si Si Si O O O O O O O O O O Hf Hf Hf Hf Hf O Hf O O Hf Hf O O O O O O O O Hf O O O Hf Hf O Hf O O Hf Hf O Hf O O Hf O O O O O O Hf O O Hf Hf Hf O O Hf Hf Hf O Hf O O O O O O O O O Zr O O Zr O Y O O Zr Zr O O O O Y O O O O O O Zr Zr", "tags": "01000010101100001000110010110110011101110110101010101000111111100011011021212121222121112212122222112212122111122221211112211211211122221111122111111111111111111111111", "positions_angstrom": [[1.927, 1.31, 7.652], [9.84, 10.369, 11.984], [3.949, 4.829, 5.881], [0.362, 1.265, 5.531], [1.901, 1.433, 6.019], [4.692, 8.739, 5.396], [6.265, 6.785, 11.76], [2.369, 4.428, 6.01], [1.798, 1.777, 12.365], [0.579, 6.617, 7.454], [1.34, 8.749, 11.946], [1.25, 1.656, 16.395], [9.398, 4.539, 7.232], [5.057, 4.369, 8.081], [8.849, 8.543, 6.076], [2.846, 0.21, 5.504], [2.515, 2.815, 19.771], [0.757, 1.27, 8.768], [10.086, 7.746, 5.355], [2.122, 8.178, 5.876], [1.696, 2.374, 14.986], [8.717, 5.684, 11.466], [7.41, 8.107, 5.443], [7.438, 3.297, 8.457], [5.369, 3.763, 10.618], [5.612, 6.641, 6.69], [4.865, 8.076, 9.705], [0.665, 6.292, 12.028], [5.364, 5.053, 6.65], [0.172, 3.822, 11.802], [4.188, 4.532, 11.515], [6.166, 9.104, 7.515], [8.04, 3.655, 6.98], [2.796, 3.79, 11.134], [0.052, 5.229, 9.574], [8.693, 8.701, 9.153], [9.86, 1.13, 7.964], [2.19, 1.271, 13.851], [4.434, 4.512, 13.14], [0.926, 2.511, 9.792], [2.357, 2.89, 5.457], [8.008, 10.163, 9.247], [7.447, 6.392, 10.74], [6.804, 4.389, 6.169], [1.443, 2.946, 11.273], [1.598, 4.3, 7.466], [9.136, 9.137, 16.192], [5.981, 8.136, 6.207], [6.669, 9.791, 11.517], [1.528, 5.65, 5.256], [4.828, 7.442, 11.227], [9.491, 1.085, 6.376], [6.187, 4.098, 9.233], [8.904, 10.156, 5.925], [3.611, 9.394, 7.702], [0.962, 7.053, 5.937], [3.948, 6.071, 11.044], [10.079, 8.563, 9.981], [7.752, 7.734, 9.964], [1.051, 0.058, 9.844], [6.948, 5.471, 9.536], [6.756, 0.218, 10.165], [1.156, 7.483, 12.969], [8.875, 8.168, 7.65], [4.966, 9.235, 8.594], [0.256, 5.11, 7.97], [0.148, 7.827, 14.268], [10.258, 5.266, 11.175], [3.306, 9.262, 6.103], [0.36, 9.594, 10.943], [5.366, 0.149, 9.341], [8.444, 2.309, 6.156], [2.528, 6.596, 23.682], [2.661, 0.258, 19.993], [2.524, 1.346, 23.685], [6.054, 8.033, 20.03], [6.026, 9.036, 23.741], [7.683, 2.915, 17.97], [4.273, 1.386, 21.731], [0.327, 7.714, 17.639], [9.527, 5.225, 22.211], [4.276, 2.639, 23.315], [0.777, 7.888, 23.312], [9.409, 4.24, 18.182], [7.775, 7.889, 23.312], [0.765, 10.303, 18.388], [0.676, 6.78, 19.539], [9.46, 0.265, 20.059], [7.775, 1.389, 21.73], [0.776, 2.638, 23.313], [0.809, 1.454, 19.614], [2.527, 9.036, 23.744], [2.359, 7.993, 19.498], [0.778, 4.11, 21.924], [0.772, 1.387, 21.729], [2.527, 3.787, 23.742], [9.525, 6.593, 23.683], [7.774, 6.638, 21.728], [4.244, 5.458, 18.274], [2.729, 9.553, 18.136], [6.024, 6.595, 23.682], [9.526, 3.784, 23.736], [2.531, 8.496, 16.301], [2.529, 10.475, 22.216], [9.468, 9.347, 18.222], [6.026, 1.346, 23.685], [6.026, 5.225, 22.212], [5.977, 2.801, 19.734], [9.488, 5.478, 20.028], [7.714, 6.813, 19.614], [4.266, 1.73, 19.623], [7.776, 9.361, 21.925], [6.026, 10.475, 22.215], [9.527, 9.033, 23.736], [6.027, 3.787, 23.739], [7.793, 1.62, 19.612], [4.274, 6.636, 21.726], [10.285, 0.949, 16.213], [6.047, 5.494, 20.01], [4.536, 0.34, 18.104], [7.767, 5.457, 18.069], [4.276, 4.109, 21.925], [4.276, 7.887, 23.313], [8.723, 1.249, 14.227], [4.432, 8.321, 18.161], [7.777, 2.639, 23.313], [6.065, 9.435, 18.572], [5.979, 4.277, 18.168], [4.276, 9.359, 21.926], [2.45, 5.499, 20.032], [2.573, 4.266, 18.292], [4.228, 6.912, 19.647], [9.528, 10.474, 22.213], [0.78, 9.361, 21.926], [2.527, 5.224, 22.212], [7.776, 4.111, 21.924], [6.112, 0.272, 20.106], [7.508, 8.157, 17.899], [5.67, 4.674, 16.16], [0.748, 5.261, 18.072], [9.367, 3.688, 16.237], [9.527, 1.342, 23.685], [0.775, 6.636, 21.728], [8.07, 9.282, 13.828], [4.395, 5.456, 14.943], [1.126, 2.651, 17.685], [9.45, 8.014, 19.749], [1.366, 7.008, 15.986], [2.429, 7.092, 13.936], [3.797, 8.942, 14.271], [2.631, 5.41, 16.138], [2.529, 0.688, 16.716], [9.92, 9.928, 14.578], [7.979, 0.443, 12.473], [5.476, 9.83, 15.847], [7.326, 1.563, 10.896], [1.438, 10.364, 14.158], [6.386, 2.0, 15.704], [7.072, 8.348, 15.488], [4.269, 8.462, 12.307], [5.225, 7.245, 14.869], [7.81, 0.29, 18.011], [9.657, 2.726, 19.532], [3.77, 0.926, 14.209], [4.225, 2.898, 17.748], [4.683, 1.193, 16.107], [8.365, 2.023, 16.103]]}, "structure_after_r2SCAN": {"cell_angstrom": [10.5, 10.5, 29.0], "elements": "O O O O Si O O Si O O O Si O O Si O O Si O O O O O O O O O O Si O Si O Si O O Si O Si O O O O Si O Si O O Si O O Si Si Si O O Si O O O O O Si Si O Si Si O Si Si Si O O O O O O O O O O Hf Hf Hf Hf Hf O Hf O O Hf Hf O O O O O O O O Hf O O O Hf Hf O Hf O O Hf Hf O Hf O O Hf O O O O O O Hf O O Hf Hf Hf O O Hf Hf Hf O Hf O O O O O O O O O Zr O O Zr O Y O O Zr Zr O O O O Y O O O O O O Zr Zr", "tags": "01000010101100001000110010110110011101110110101010101000111111100011011021212121222121112212122222112212122111122221211112211211211122221111122111111111111111111111111", "positions_angstrom": [[1.927, 1.31, 7.652], [9.998, 10.453, 11.893], [3.949, 4.829, 5.881], [0.362, 1.265, 5.531], [1.901, 1.433, 6.019], [4.692, 8.739, 5.396], [6.268, 6.795, 11.763], [2.369, 4.428, 6.01], [1.936, 1.785, 12.094], [0.579, 6.617, 7.454], [1.436, 8.736, 11.799], [1.373, 1.856, 16.042], [9.398, 4.539, 7.232], [5.057, 4.369, 8.081], [8.849, 8.543, 6.076], [2.846, 0.21, 5.504], [2.607, 3.062, 19.403], [0.757, 1.27, 8.768], [10.086, 7.746, 5.355], [2.122, 8.178, 5.876], [1.845, 2.522, 14.625], [8.71, 5.65, 11.506], [7.41, 8.107, 5.443], [7.438, 3.297, 8.457], [5.342, 3.739, 10.567], [5.612, 6.641, 6.69], [4.954, 8.048, 9.654], [0.687, 6.29, 11.969], [5.364, 5.053, 6.65], [0.185, 3.818, 11.799], [4.148, 4.547, 11.378], [6.166, 9.104, 7.515], [8.04, 3.655, 6.98], [2.734, 3.904, 10.927], [0.022, 5.233, 9.57], [8.686, 8.71, 9.143], [9.86, 1.13, 7.964], [2.355, 1.35, 13.58], [4.377, 4.501, 12.992], [0.808, 2.554, 9.726], [2.357, 2.89, 5.457], [7.966, 10.153, 9.234], [7.463, 6.382, 10.757], [6.804, 4.389, 6.169], [1.438, 3.002, 11.145], [1.598, 4.3, 7.466], [9.229, 9.36, 15.888], [5.981, 8.136, 6.207], [6.624, 9.917, 11.486], [1.528, 5.65, 5.256], [4.853, 7.449, 11.167], [9.491, 1.085, 6.376], [6.196, 4.095, 9.216], [8.904, 10.156, 5.925], [3.611, 9.394, 7.702], [0.962, 7.053, 5.937], [3.965, 6.098, 10.944], [10.106, 8.638, 9.91], [7.819, 7.726, 10.016], [1.176, 0.077, 9.792], [6.942, 5.47, 9.559], [6.703, 0.273, 10.094], [1.255, 7.497, 12.83], [8.875, 8.168, 7.65], [4.966, 9.235, 8.594], [0.256, 5.11, 7.97], [0.262, 7.907, 14.116], [10.247, 5.255, 11.168], [3.306, 9.262, 6.103], [0.453, 9.616, 10.851], [5.306, 0.18, 9.299], [8.444, 2.309, 6.156], [2.626, 6.858, 23.295], [2.762, 0.509, 19.637], [2.622, 1.609, 23.298], [6.149, 8.292, 19.64], [6.124, 9.298, 23.353], [7.769, 3.206, 17.64], [4.371, 1.648, 21.343], [0.386, 7.987, 17.343], [9.625, 5.487, 21.823], [4.374, 2.902, 22.927], [0.876, 8.15, 22.925], [9.491, 4.496, 17.78], [7.873, 8.151, 22.925], [0.871, 10.558, 18.054], [0.76, 7.031, 19.181], [9.536, 0.526, 19.682], [7.874, 1.651, 21.342], [0.875, 2.9, 22.926], [0.921, 1.723, 19.238], [2.625, 9.299, 23.357], [2.453, 8.232, 19.158], [0.876, 4.372, 21.537], [0.87, 1.65, 21.341], [2.625, 4.05, 23.355], [9.623, 6.855, 23.295], [7.872, 6.901, 21.34], [4.355, 5.702, 17.936], [2.818, 9.783, 17.795], [6.123, 6.858, 23.295], [9.625, 4.046, 23.348], [2.6, 8.612, 16.055], [2.627, 10.737, 21.828], [9.58, 9.603, 17.896], [6.124, 1.609, 23.298], [6.124, 5.487, 21.824], [6.058, 3.055, 19.38], [9.598, 5.721, 19.637], [7.813, 7.086, 19.234], [4.351, 1.992, 19.253], [7.874, 9.624, 21.537], [6.124, 10.738, 21.827], [9.625, 9.295, 23.348], [6.125, 4.049, 23.352], [7.886, 1.887, 19.24], [4.372, 6.899, 21.338], [10.43, 1.131, 15.854], [6.171, 5.753, 19.639], [4.617, 0.586, 17.772], [7.875, 5.743, 17.664], [4.374, 4.372, 21.538], [4.374, 8.149, 22.925], [8.781, 1.348, 13.98], [4.522, 8.573, 17.815], [7.875, 2.902, 22.926], [6.156, 9.694, 18.16], [6.092, 4.533, 17.809], [4.374, 9.622, 21.538], [2.512, 5.737, 19.637], [2.682, 4.513, 17.885], [4.329, 7.169, 19.274], [9.626, 10.737, 21.825], [0.878, 9.623, 21.539], [2.625, 5.487, 21.825], [7.874, 4.374, 21.536], [6.244, 0.516, 19.71], [7.636, 8.428, 17.569], [5.784, 4.889, 15.833], [0.842, 5.564, 17.601], [9.478, 3.824, 15.892], [9.625, 1.605, 23.298], [0.873, 6.898, 21.341], [8.233, 9.36, 13.543], [4.464, 5.648, 14.656], [1.26, 2.882, 17.302], [9.541, 8.278, 19.438], [1.431, 7.092, 15.785], [2.537, 7.119, 13.779], [3.866, 9.097, 14.111], [2.763, 5.496, 15.883], [2.641, 0.88, 16.382], [10.07, 10.074, 14.286], [8.072, 0.547, 12.264], [5.672, 10.035, 15.672], [7.321, 1.641, 10.73], [1.626, 10.439, 13.927], [6.501, 2.238, 15.361], [7.204, 8.484, 15.187], [4.254, 8.512, 12.165], [5.295, 7.454, 14.656], [7.948, 0.614, 17.589], [9.775, 2.98, 19.121], [3.933, 1.04, 13.934], [4.327, 3.128, 17.371], [4.824, 1.424, 15.802], [8.448, 2.157, 15.83]]}, "run_times": ["melt and quench of 2 cells with the learned potential PET-MAD, 64 runs (167 atoms): 2,131 to 6,857 s each on 4 vCPUs (AMD EPYC, Intel Xeon).", "r²SCAN relaxation, 127 runs (167 atoms): 118 to 1,053 s each on 16 vCPUs (AMD EPYC, Intel Xeon).", "HSE06 single point, 4 runs (167 atoms): 379 to 1,100 s each on 16 vCPUs (AMD EPYC)."]}